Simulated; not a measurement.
{"material": "amorphous In₂Si₂O₇ on monolayer WSe₂", "family": "amorphous insulators on monolayer channels", "design": {"channel": "WSe2", "host": "Si", "guest": "In", "share": 0.5, "nitrogen": 0}, "what": "one cell of amorphous In₂Si₂O₇", "formula": "In22O77Si22", "method": "Quenched from the melt with the learned potential PET-MAD, which also gave the vibrations, and relaxed with its cell in r²SCAN (our DFT code). The gap with vibrations is from one snapshot, so its difference from the gap at rest is noisy. A gap is at Γ. It passes over one filled level for every 20 anions, and up to as many empty ones that are spread over fewer than ten atoms. The optical permittivity is from r²SCAN in VASP.", "check_against_measurements": {"summary": "This method failed its check, against 20 barriers for holes by photoemission on MoS₂ and WS₂ of one or more layers. A change of insulator was 1.31 eV off (root mean square), where 0.5 was allowed and predicting no change gives 1.28. The values were 1.0 eV off, and the worst, one each of TiO₂ and ZnO, 2.5 eV. Three changes of channel on silica were 0.95 eV off, against 0.57. Six conduction edges by internal photoemission were from 0.4 eV too low to 1.4 eV too high. These figures are from before hydrogen was tethered to the anions in the melt. The channel's gap, which the barrier for electrons subtracts, is unchecked, as are the density, the permittivity and the bonds.", "properties": {}}, "caveats": ["By our own rule, a cell is partly crystallised if its cations' strongest Bragg peak is over half a perfect crystal's. Glassy ones have 0.15 to 0.4 of it, and some lie between.", "The hybrid's gaps of these glasses can miss those of real films by about 2 eV either way. Silica's is 9.9 eV against a measured 8.9 (Afanas'ev and Stesmans, 2000)."], "quench_ps": 14.1, "partly_crystallised": false, "density_g_cm3": 4.134, "optical_permittivity_zz": 2.875, "gap_ev": {"r2scan": 2.577, "hse06": 3.683, "dielectric_dependent_pbe0": 5.391, "dielectric_dependent_pbe0_with_vibrations": 5.124}, "cations": {"In": {"anions_around": 5.182, "median_bond_angstrom": 2.156}, "Si": {"anions_around": 4.0, "median_bond_angstrom": 1.627}}, "largest_force_left_ev_angstrom": 0.034, "structure_from_learned_potential": {"lattice_angstrom": [[12.073, 0.0, 0.0], [0.0, 12.073, 0.0], [0.0, 0.0, 12.073]], "sites_fractional": [["O", 0.4961, 0.6, 0.7945], ["O", 0.2544, 0.2713, 0.8121], ["O", 0.1078, 0.5113, 0.873], ["O", 0.9899, 0.6123, 0.716], ["In", 0.9292, 0.517, 0.8824], ["O", 0.8174, 0.8624, 0.8779], ["In", 0.3803, 0.0373, 0.5689], ["O", 0.9571, 0.9253, 0.4623], ["In", 0.2335, 0.4023, 0.9357], ["O", 0.174, 0.4355, 0.5904], ["O", 0.9906, 0.6622, 0.2507], ["O", 0.9914, 0.4723, 0.4736], ["Si", 0.5971, 0.8554, 0.5743], ["O", 0.5941, 0.309, 0.0475], ["In", 0.1124, 0.3221, 0.1986], ["O", 0.4708, 0.3966, 0.6952], ["In", 0.905, 0.0109, 0.848], ["In", 0.573, 0.8153, 0.1498], ["In", 0.2986, 0.3243, 0.6552], ["In", 0.5072, 0.4373, 0.5306], ["Si", 0.7438, 0.7644, 0.9397], ["O", 0.4513, 0.9999, 0.9199], ["Si", 0.1147, 0.1353, 0.5439], ["Si", 0.4611, 0.6123, 0.2971], ["O", 0.7197, 0.7839, 0.0706], ["In", 0.142, 0.6552, 0.9827], ["Si", 0.4793, 0.0502, 0.2858], ["O", 0.5996, 0.1065, 0.2999], ["In", 0.2842, 0.233, 0.3903], ["O", 0.8485, 0.3853, 0.9745], ["O", 0.5075, 0.2065, 0.8735], ["Si", 0.4915, 0.2981, 0.9681], ["O", 0.7626, 0.5784, 0.4421], ["O", 0.0866, 0.9984, 0.8791], ["O", 0.6153, 0.3242, 0.4487], ["O", 0.8906, 0.0797, 0.0151], ["Si", 0.2189, 0.815, 0.6329], ["In", 0.1591, 0.5664, 0.708], ["O", 0.6483, 0.1617, 0.5938], ["O", 0.6269, 0.4829, 0.1933], ["O", 0.4138, 0.7952, 0.8456], ["O", 0.5495, 0.7881, 0.6803], ["Si", 0.295, 0.5524, 0.1168], ["Si", 0.3953, 0.8804, 0.9478], ["O", 0.4122, 0.2893, 0.2619], ["O", 0.2596, 0.6925, 0.657], ["O", 0.7161, 0.2765, 0.2312], ["O", 0.5733, 0.6891, 0.2674], ["O", 0.1196, 0.274, 0.9975], ["O", 0.2406, 0.4287, 0.12], ["O", 0.4232, 0.0947, 0.1713], ["In", 0.1457, 0.1587, 0.8639], ["Si", 0.5212, 0.7315, 0.798], ["O", 0.9756, 0.1823, 0.8331], ["O", 0.8019, 0.0703, 0.2187], ["O", 0.9888, 0.6014, 0.0344], ["O", 0.899, 0.413, 0.7466], ["O", 0.0401, 0.2344, 0.5865], ["O", 0.221, 0.8937, 0.7433], ["O", 0.1963, 0.8493, 0.3306], ["Si", 0.7098, 0.2479, 0.5071], ["Si", 0.1227, 0.4543, 0.4619], ["O", 0.2999, 0.5747, 0.9829], ["O", 0.4987, 0.9181, 0.5086], ["Si", 0.6933, 0.641, 0.54], ["O", 0.4548, 0.4158, 0.9117], ["In", 0.947, 0.2514, 0.9938], ["O", 0.407, 0.0895, 0.7223], ["O", 0.7966, 0.3247, 0.5726], ["O", 0.3902, 0.075, 0.389], ["O", 0.6134, 0.0446, 0.7815], ["O", 0.8135, 0.0983, 0.7201], ["O", 0.1533, 0.3488, 0.3775], ["O", 0.9685, 0.2066, 0.1649], ["O", 0.5924, 0.5701, 0.5838], ["O", 0.0921, 0.8081, 0.5857], ["In", 0.5632, 0.3575, 0.2831], ["Si", 0.6921, 0.0629, 0.6748], ["In", 0.9054, 0.2519, 0.6881], ["Si", 0.3602, 0.2139, 0.1621], ["O", 0.3772, 0.262, 0.0377], ["O", 0.8236, 0.5554, 0.1568], ["O", 0.9296, 0.8993, 0.6926], ["In", 0.8869, 0.7445, 0.7494], ["Si", 0.7259, 0.1554, 0.2877], ["O", 0.657, 0.7641, 0.4962], ["In", 0.7211, 0.5942, 0.2826], ["O", 0.0809, 0.0251, 0.6132], ["O", 0.3023, 0.4824, 0.7773], ["In", 0.7349, 0.3981, 0.0968], ["O", 0.2611, 0.8971, 0.9574], ["O", 0.1277, 0.1116, 0.411], ["O", 0.3722, 0.691, 0.3555], ["In", 0.069, 0.9646, 0.3394], ["Si", 0.9191, 0.0793, 0.1497], ["O", 0.41, 0.5646, 0.1816], ["In", 0.1479, 0.6851, 0.3116], ["O", 0.0905, 0.7787, 0.8806], ["O", 0.7703, 0.1712, 0.4136], ["Si", 0.0083, 0.9146, 0.5836], ["O", 0.4367, 0.8282, 0.0608], ["O", 0.001, 0.4432, 0.188], ["O", 0.6227, 0.7561, 0.8812], ["O", 0.8144, 0.6565, 0.8913], ["Si", 0.1648, 0.8884, 0.8643], ["O", 0.2478, 0.1627, 0.5717], ["O", 0.4986, 0.5065, 0.3697], ["O", 0.7887, 0.6491, 0.6367], ["In", 0.3652, 0.8533, 0.3891], ["O", 0.6908, 0.9451, 0.6104], ["Si", 0.4365, 0.4814, 0.7938], ["In", 0.889, 0.5036, 0.5996], ["O", 0.2074, 0.6499, 0.1521], ["O", 0.0024, 0.985, 0.1885], ["O", 0.2348, 0.1991, 0.2093], ["Si", 0.4923, 0.0841, 0.8235], ["O", 0.4915, 0.9161, 0.2756], ["O", 0.2896, 0.89, 0.5443], ["O", 0.1847, 0.5627, 0.4157], ["O", 0.3783, 0.3249, 0.5035], ["Si", 0.9593, 0.5667, 0.1632]]}, "structure_after_r2scan": {"lattice_angstrom": [[12.302, -0.239, 0.072], [-0.239, 11.987, 0.004], [0.072, 0.004, 11.925]], "sites_fractional": [["O", 0.4914, 0.6075, 0.7941], ["O", 0.2553, 0.2647, 0.8152], ["O", 0.1099, 0.5013, 0.878], ["O", 0.9879, 0.6064, 0.7278], ["In", 0.9326, 0.5107, 0.8852], ["O", 0.8176, 0.8513, 0.8943], ["In", 0.3765, 0.0383, 0.5659], ["O", 0.9582, 0.9113, 0.469], ["In", 0.2354, 0.398, 0.9367], ["O", 0.1728, 0.4223, 0.5971], ["O", 0.9952, 0.6514, 0.2513], ["O", 0.9948, 0.4633, 0.4789], ["Si", 0.5994, 0.8589, 0.5751], ["O", 0.5878, 0.3133, 0.0504], ["In", 0.1177, 0.3133, 0.1988], ["O", 0.4732, 0.4031, 0.6969], ["In", 0.9028, 0.0046, 0.8543], ["In", 0.5619, 0.8172, 0.1448], ["In", 0.3071, 0.316, 0.6573], ["In", 0.5125, 0.4431, 0.5308], ["Si", 0.7425, 0.7485, 0.95], ["O", 0.4038, 0.0262, 0.8808], ["Si", 0.1098, 0.131, 0.5392], ["Si", 0.46, 0.6149, 0.2968], ["O", 0.7153, 0.7539, 0.0876], ["In", 0.1447, 0.6504, 0.9844], ["Si", 0.4754, 0.0486, 0.2854], ["O", 0.5968, 0.1008, 0.3001], ["In", 0.2873, 0.2366, 0.3906], ["O", 0.8505, 0.3745, 0.9739], ["O", 0.5135, 0.2216, 0.8667], ["Si", 0.4893, 0.3049, 0.968], ["O", 0.7592, 0.6031, 0.4052], ["O", 0.0884, 0.9905, 0.8941], ["O", 0.6183, 0.331, 0.4494], ["O", 0.8884, 0.0756, 0.0199], ["Si", 0.2136, 0.8155, 0.6426], ["In", 0.157, 0.557, 0.7107], ["O", 0.6519, 0.1737, 0.6015], ["O", 0.6285, 0.4934, 0.1799], ["O", 0.4236, 0.8076, 0.8437], ["O", 0.5712, 0.7895, 0.6891], ["Si", 0.2985, 0.5528, 0.1149], ["Si", 0.3936, 0.9014, 0.9351], ["O", 0.4191, 0.2913, 0.261], ["O", 0.253, 0.6934, 0.6663], ["O", 0.7118, 0.2773, 0.229], ["O", 0.5675, 0.6985, 0.2662], ["O", 0.1216, 0.2671, 0.0027], ["O", 0.2517, 0.4241, 0.1195], ["O", 0.4233, 0.0949, 0.1709], ["In", 0.1453, 0.1511, 0.8691], ["Si", 0.5267, 0.7374, 0.8051], ["O", 0.9807, 0.1735, 0.833], ["O", 0.7958, 0.0714, 0.2211], ["O", 0.9869, 0.6072, 0.031], ["O", 0.9056, 0.4036, 0.7493], ["O", 0.0297, 0.2252, 0.5756], ["O", 0.2236, 0.8989, 0.7515], ["O", 0.1938, 0.8421, 0.332], ["Si", 0.7102, 0.257, 0.5076], ["Si", 0.1234, 0.4464, 0.4691], ["O", 0.3004, 0.5801, 0.9805], ["O", 0.4923, 0.9116, 0.5203], ["Si", 0.706, 0.6493, 0.519], ["O", 0.4513, 0.4231, 0.9159], ["In", 0.9512, 0.2483, 0.9974], ["O", 0.4179, 0.1408, 0.6908], ["O", 0.8017, 0.3311, 0.5717], ["O", 0.3897, 0.0757, 0.3902], ["O", 0.5916, 0.0451, 0.7733], ["O", 0.8022, 0.099, 0.7365], ["O", 0.1554, 0.3463, 0.378], ["O", 0.972, 0.2007, 0.1711], ["O", 0.6148, 0.5691, 0.5759], ["O", 0.0873, 0.805, 0.6027], ["In", 0.5683, 0.3684, 0.2806], ["Si", 0.6857, 0.0693, 0.6784], ["In", 0.9057, 0.2444, 0.688], ["Si", 0.3645, 0.2137, 0.1628], ["O", 0.3775, 0.2576, 0.0345], ["O", 0.8349, 0.5331, 0.1595], ["O", 0.9248, 0.8971, 0.7016], ["In", 0.8839, 0.7355, 0.7521], ["Si", 0.7203, 0.1563, 0.2879], ["O", 0.66, 0.7733, 0.4936], ["In", 0.7237, 0.625, 0.2425], ["O", 0.0799, 0.0228, 0.6185], ["O", 0.3027, 0.4792, 0.7768], ["In", 0.7343, 0.3953, 0.0932], ["O", 0.2636, 0.8825, 0.9656], ["O", 0.1226, 0.1018, 0.4066], ["O", 0.3701, 0.6857, 0.3594], ["In", 0.066, 0.951, 0.3395], ["Si", 0.9147, 0.0746, 0.1564], ["O", 0.4131, 0.5746, 0.1753], ["In", 0.1477, 0.674, 0.3161], ["O", 0.0917, 0.7719, 0.8822], ["O", 0.764, 0.1766, 0.414], ["Si", 0.0068, 0.9097, 0.5918], ["O", 0.4683, 0.8935, 0.0417], ["O", 0.0209, 0.4389, 0.1651], ["O", 0.6195, 0.7507, 0.9], ["O", 0.8039, 0.642, 0.8919], ["Si", 0.1656, 0.8843, 0.874], ["O", 0.2405, 0.1641, 0.5649], ["O", 0.4952, 0.5078, 0.3665], ["O", 0.8076, 0.6527, 0.6113], ["In", 0.3586, 0.8477, 0.3943], ["O", 0.6895, 0.9572, 0.6044], ["Si", 0.4339, 0.4858, 0.7951], ["In", 0.8894, 0.4973, 0.6022], ["O", 0.2101, 0.6436, 0.1553], ["O", 0.9875, 0.9751, 0.195], ["O", 0.2411, 0.1975, 0.2131], ["Si", 0.4809, 0.1084, 0.8035], ["O", 0.4787, 0.9131, 0.2764], ["O", 0.2818, 0.8905, 0.5476], ["O", 0.1851, 0.5616, 0.4305], ["O", 0.3805, 0.3314, 0.502], ["Si", 0.966, 0.5573, 0.1595]]}, "run_times": ["r²SCAN and HSE06 on the channel in our DFT code, 2 runs (3 to 12 atoms): 24 to 45 s each on 16 vCPUs (AMD EPYC, Intel Xeon).", "melt, quench and vibrations of the glass with PET-MAD, 6 runs (121 atoms): 1,505 to 3,036 s each on 4 vCPUs (AMD EPYC, Intel Xeon).", "r²SCAN relaxation of the glass in our DFT code, 6 runs (121 atoms): 483 to 802 s each on 16 vCPUs (AMD EPYC, Intel Xeon).", "levels of the glass in our DFT code, once with HSE06 and twice with dielectric-dependent PBE0, 6 runs (121 atoms): 249 to 633 s each on 16 vCPUs (AMD EPYC, Intel Xeon).", "melt and quench of the film with PET-MAD, 16 runs (155 atoms): 1,065 to 4,003 s each on 4 vCPUs (AMD EPYC, Intel Xeon).", "relaxation of the sheet on the film with PET-MAD and D3, 16 runs (191 atoms): 547 to 1,160 s each on 4 vCPUs (AMD EPYC).", "r²SCAN+rVV10 relaxation of the stack in our DFT code, 16 runs (191 atoms): 89 to 227 s each on 16 vCPUs (AMD EPYC)."]}